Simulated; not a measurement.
{"material": "amorphous Si₀.₈Zr₀.₂O₂ on GaN", "family": "amorphous insulators on GaN and silicon carbide", "design": {"channel": "GaN", "host": "Si", "guest": "Zr", "share": 0.2, "nitrogen": 0}, "what": "one periodic stack of amorphous Si₀.₈Zr₀.₂O₂ and GaN(0001), with two interfaces", "formula": "Ga120Zr8H18N120O89Si32", "method": "Quenched from the melt with the learned potential PET-MAD, and partly relaxed in r²SCAN with the channel's inner planes held. The barriers use this stack's line-up, HSE06 edges for the channel, and dielectric-dependent PBE0 edges for the vibrating glass. The channel is two mirrored halves, whose backs are capped with hydrogen and face each other across a gap.", "check_against_measurements": {"summary": "Barriers for holes were compared with 18 photoemission values from three groups, mostly of simple oxides on GaN. A change of insulator within one group's values was 0.63 eV off, against 1.03 eV for predicting no change, but among the metal oxides alone it was hardly better than predicting no change. Barriers for electrons failed the same check (1.6 eV off, no better than no change), and oxynitrides, the interface's own dipole and the other properties are unchecked.", "properties": {"barrier for holes": {"bar": "missed, with an error in a change of 0.63 eV, where 0.5 was allowed and predicting no change gives 1.03", "least_change_taken_as_resolved": "0.65 eV"}}, "failed": {"barrier for electrons": "an error in a change of 1.63 eV, against a bar of 0.50 and 1.60 for predicting no change"}}, "known_limit": "Against 12 measured cases on GaN and SiC, ten of this method's conduction edges were within about 0.8 eV, as often high as low. MgO's was about 3 eV too low, and that of an oxide of Al and Ti 1.5 eV too high. So a change in the barrier for electrons between insulators was no better than predicting none.", "caveats": ["By our own rule, a cell is partly crystallised if its cations' strongest Bragg peak is over half a perfect crystal's. Glassy ones have 0.15 to 0.4 of it, and some lie between.", "The hybrid's gaps of these glasses can miss those of real films by about 2 eV either way. Silica's is 9.9 eV against a measured 8.9 (Afanas'ev and Stesmans, 2000), and MgO's barriers on GaN are 2.3 eV for holes and 0.1 for electrons, against a measured 1.2 and 2.8 (Supardan and colleagues, 2019)."], "against_photoemission": "This very pair wasn't compared. In the check's SiO₂ on GaN, the barrier for holes is within 0.1 eV of the median of 2 series of measurements (whose values span 1.2 eV). This design may miss by another amount.", "quench_ps": 13.8, "partly_crystallised": false, "strongest_bragg_peak_of_the_cations": 0.23, "barriers_ev": {"electrons": 3.908, "holes": 1.92}, "r2scan_gap_at_one_k_point_ev": 2.066, "largest_force_left_ev_angstrom": 0.095, "structure_from_learned_potential": {"lattice_angstrom": [[9.567, 5.524, 0.0], [-9.567, 5.524, 0.0], [0.0, 0.0, 46.811]], "sites_fractional": [["Ga", 0.0085, 0.5104, 0.6023], ["Ga", 0.1725, 0.8407, 0.5947], ["Ga", 0.0019, 0.0049, 0.6], ["Ga", 0.1679, 0.3378, 0.5983], ["Ga", 0.3382, 0.6736, 0.5976], ["Ga", 0.3349, 0.1704, 0.5976], ["Ga", 0.4959, 0.4978, 0.6], ["Ga", 0.6675, 0.8395, 0.6011], ["Ga", 0.5007, 0.0044, 0.6001], ["Ga", 0.6675, 0.3337, 0.6016], ["Ga", 0.8334, 0.6674, 0.5935], ["Ga", 0.8345, 0.1814, 0.5986], ["N", 0.1708, 0.6718, 0.5844], ["N", 0.3382, 0.0072, 0.5839], ["N", 0.1667, 0.1683, 0.5855], ["N", 0.3359, 0.5032, 0.585], ["N", 0.5072, 0.8429, 0.5852], ["N", 0.5018, 0.3377, 0.5851], ["N", 0.6653, 0.6688, 0.5873], ["N", 0.8349, 0.0085, 0.5876], ["N", 0.6626, 0.1695, 0.585], ["N", 0.8366, 0.5013, 0.5872], ["N", 0.9988, 0.8358, 0.5849], ["N", 0.0046, 0.3447, 0.5853], ["Ga", 0.1668, 0.6658, 0.5434], ["Ga", 0.3356, 0.002, 0.543], ["Ga", 0.1669, 0.167, 0.5439], ["Ga", 0.3336, 0.4999, 0.5437], ["Ga", 0.5012, 0.8354, 0.5439], ["Ga", 0.5007, 0.3341, 0.544], ["Ga", 0.6644, 0.6666, 0.5439], ["Ga", 0.8332, 0.0014, 0.5448], ["Ga", 0.6653, 0.1667, 0.544], ["Ga", 0.8338, 0.4977, 0.5442], ["Ga", 0.0005, 0.8348, 0.5428], ["Ga", 0.0009, 0.3353, 0.544], ["N", 0.0, 0.5, 0.5302], ["N", 0.1667, 0.8333, 0.5302], ["N", 0.0, 0.0, 0.5302], ["N", 0.1667, 0.3333, 0.5302], ["N", 0.3333, 0.6667, 0.5302], ["N", 0.3333, 0.1667, 0.5302], ["N", 0.5, 0.5, 0.5302], ["N", 0.6667, 0.8333, 0.5302], ["N", 0.5, 0.0, 0.5302], ["N", 0.6667, 0.3333, 0.5302], ["N", 0.8333, 0.6667, 0.5302], ["N", 0.8333, 0.1667, 0.5302], ["Ga", 0.0, 0.5, 0.4884], ["Ga", 0.1667, 0.8333, 0.4884], ["Ga", 0.0, 0.0, 0.4884], ["Ga", 0.1667, 0.3333, 0.4884], ["Ga", 0.3333, 0.6667, 0.4884], ["Ga", 0.3333, 0.1667, 0.4884], ["Ga", 0.5, 0.5, 0.4884], ["Ga", 0.6667, 0.8333, 0.4884], ["Ga", 0.5, 0.0, 0.4884], ["Ga", 0.6667, 0.3333, 0.4884], ["Ga", 0.8333, 0.6667, 0.4884], ["Ga", 0.8333, 0.1667, 0.4884], ["N", 0.1667, 0.6667, 0.4747], ["N", 0.3333, 1.0, 0.4747], ["N", 0.1667, 0.1667, 0.4747], ["N", 0.3333, 0.5, 0.4747], ["N", 0.5, 0.8333, 0.4747], ["N", 0.5, 0.3333, 0.4747], ["N", 0.6667, 0.6667, 0.4747], ["N", 0.8333, 1.0, 0.4747], ["N", 0.6667, 0.1667, 0.4747], ["N", 0.8333, 0.5, 0.4747], ["N", 0.0, 0.8333, 0.4747], ["N", 1.0, 0.3333, 0.4747], ["Ga", 0.1667, 0.6667, 0.4329], ["Ga", 0.3333, 1.0, 0.4329], ["Ga", 0.1667, 0.1667, 0.4329], ["Ga", 0.3333, 0.5, 0.4329], ["Ga", 0.5, 0.8333, 0.4329], ["Ga", 0.5, 0.3333, 0.4329], ["Ga", 0.6667, 0.6667, 0.4329], ["Ga", 0.8333, 1.0, 0.4329], ["Ga", 0.6667, 0.1667, 0.4329], ["Ga", 0.8333, 0.5, 0.4329], ["Ga", 0.0, 0.8333, 0.4329], ["Ga", 1.0, 0.3333, 0.4329], ["N", 0.0, 0.5, 0.4193], ["N", 0.1667, 0.8333, 0.4193], ["N", 0.0, 0.0, 0.4193], ["N", 0.1667, 0.3333, 0.4193], ["N", 0.3333, 0.6667, 0.4193], ["N", 0.3333, 0.1667, 0.4193], ["N", 0.5, 0.5, 0.4193], ["N", 0.6667, 0.8333, 0.4193], ["N", 0.5, 0.0, 0.4193], ["N", 0.6667, 0.3333, 0.4193], ["N", 0.8333, 0.6667, 0.4193], ["N", 0.8333, 0.1667, 0.4193], ["Ga", 0.0, 0.5, 0.3774], ["Ga", 0.1667, 0.8333, 0.3774], ["Ga", 0.0, 0.0, 0.3774], ["Ga", 0.1667, 0.3333, 0.3774], ["Ga", 0.3333, 0.6667, 0.3774], ["Ga", 0.3333, 0.1667, 0.3774], ["Ga", 0.5, 0.5, 0.3774], ["Ga", 0.6667, 0.8333, 0.3774], ["Ga", 0.5, 0.0, 0.3774], ["Ga", 0.6667, 0.3333, 0.3774], ["Ga", 0.8333, 0.6667, 0.3774], ["Ga", 0.8333, 0.1667, 0.3774], ["N", 0.1667, 0.6667, 0.3638], ["N", 0.3333, 1.0, 0.3638], ["N", 0.1667, 0.1667, 0.3638], ["N", 0.3333, 0.5, 0.3638], ["N", 0.5, 0.8333, 0.3638], ["N", 0.5, 0.3333, 0.3638], ["N", 0.6667, 0.6667, 0.3638], ["N", 0.8333, 1.0, 0.3638], ["N", 0.6667, 0.1667, 0.3638], ["N", 0.8333, 0.5, 0.3638], ["N", 0.0, 0.8333, 0.3638], ["N", 1.0, 0.3333, 0.3638], ["H", 0.3333, 1.0, 0.342], ["H", 0.1667, 0.1667, 0.342], ["H", 0.3333, 0.5, 0.342], ["H", 0.5, 0.8333, 0.342], ["H", 0.6667, 0.6667, 0.342], ["H", 0.6667, 0.1667, 0.342], ["H", 0.8333, 0.5, 0.342], ["H", 0.0, 0.8333, 0.342], ["H", 1.0, 0.3333, 0.342], ["Ga", 0.9993, 0.496, 0.0001], ["Ga", 0.1669, 0.8324, 0.9979], ["Ga", 0.0017, 0.9953, 1.0], ["Ga", 0.1702, 0.3366, 0.0005], ["Ga", 0.3326, 0.6647, 0.002], ["Ga", 0.3338, 0.1676, 0.0001], ["Ga", 0.5023, 0.498, 0.0013], ["Ga", 0.6703, 0.8324, 0.0058], ["Ga", 0.5024, 0.0031, 0.0016], ["Ga", 0.6681, 0.3331, 0.0004], ["Ga", 0.839, 0.66, 0.9968], ["Ga", 0.8438, 0.1684, 0.9983], ["N", 0.1668, 0.667, 0.0134], ["N", 0.3351, 0.9984, 0.0133], ["N", 0.1667, 0.1662, 0.0133], ["N", 0.339, 0.5013, 0.0156], ["N", 0.5034, 0.8366, 0.0131], ["N", 0.501, 0.3335, 0.0147], ["N", 0.6725, 0.6657, 0.0123], ["N", 0.835, 0.9987, 0.0144], ["N", 0.6727, 0.1641, 0.0125], ["N", 0.8325, 0.4959, 0.0146], ["N", 0.9997, 0.8279, 0.0131], ["N", 0.0034, 0.333, 0.0144], ["Ga", 0.1655, 0.6668, 0.0551], ["Ga", 0.3325, 0.9994, 0.0553], ["Ga", 0.1668, 0.167, 0.0551], ["Ga", 0.3337, 0.4994, 0.0562], ["Ga", 0.4995, 0.8338, 0.0563], ["Ga", 0.5001, 0.3331, 0.0557], ["Ga", 0.6682, 0.6649, 0.0555], ["Ga", 0.8353, 0.0018, 0.056], ["Ga", 0.6686, 0.1671, 0.055], ["Ga", 0.8334, 0.4997, 0.0554], ["Ga", 0.9996, 0.8318, 0.0546], ["Ga", 0.0006, 0.3338, 0.0554], ["N", 0.0, 0.5, 0.0692], ["N", 0.1667, 0.8333, 0.0692], ["N", 0.0, 0.0, 0.0692], ["N", 0.1667, 0.3333, 0.0692], ["N", 0.3333, 0.6667, 0.0692], ["N", 0.3333, 0.1667, 0.0692], ["N", 0.5, 0.5, 0.0692], ["N", 0.6667, 0.8333, 0.0692], ["N", 0.5, 0.0, 0.0692], ["N", 0.6667, 0.3333, 0.0692], ["N", 0.8333, 0.6667, 0.0692], ["N", 0.8333, 0.1667, 0.0692], ["Ga", 0.0, 0.5, 0.111], ["Ga", 0.1667, 0.8333, 0.111], ["Ga", 0.0, 0.0, 0.111], ["Ga", 0.1667, 0.3333, 0.111], ["Ga", 0.3333, 0.6667, 0.111], ["Ga", 0.3333, 0.1667, 0.111], ["Ga", 0.5, 0.5, 0.111], ["Ga", 0.6667, 0.8333, 0.111], ["Ga", 0.5, 0.0, 0.111], ["Ga", 0.6667, 0.3333, 0.111], ["Ga", 0.8333, 0.6667, 0.111], ["Ga", 0.8333, 0.1667, 0.111], ["N", 0.1667, 0.6667, 0.1246], ["N", 0.3333, 1.0, 0.1246], ["N", 0.1667, 0.1667, 0.1246], ["N", 0.3333, 0.5, 0.1246], ["N", 0.5, 0.8333, 0.1246], ["N", 0.5, 0.3333, 0.1246], ["N", 0.6667, 0.6667, 0.1246], ["N", 0.8333, 1.0, 0.1246], ["N", 0.6667, 0.1667, 0.1246], ["N", 0.8333, 0.5, 0.1246], ["N", 0.0, 0.8333, 0.1246], ["N", 1.0, 0.3333, 0.1246], ["Ga", 0.1667, 0.6667, 0.1664], ["Ga", 0.3333, 1.0, 0.1664], ["Ga", 0.1667, 0.1667, 0.1664], ["Ga", 0.3333, 0.5, 0.1664], ["Ga", 0.5, 0.8333, 0.1664], ["Ga", 0.5, 0.3333, 0.1664], ["Ga", 0.6667, 0.6667, 0.1664], ["Ga", 0.8333, 1.0, 0.1664], ["Ga", 0.6667, 0.1667, 0.1664], ["Ga", 0.8333, 0.5, 0.1664], ["Ga", 0.0, 0.8333, 0.1664], ["Ga", 1.0, 0.3333, 0.1664], ["N", 0.0, 0.5, 0.1801], ["N", 0.1667, 0.8333, 0.1801], ["N", 0.0, 0.0, 0.1801], ["N", 0.1667, 0.3333, 0.1801], ["N", 0.3333, 0.6667, 0.1801], ["N", 0.3333, 0.1667, 0.1801], ["N", 0.5, 0.5, 0.1801], ["N", 0.6667, 0.8333, 0.1801], ["N", 0.5, 0.0, 0.1801], ["N", 0.6667, 0.3333, 0.1801], ["N", 0.8333, 0.6667, 0.1801], ["N", 0.8333, 0.1667, 0.1801], ["Ga", 0.0, 0.5, 0.2219], ["Ga", 0.1667, 0.8333, 0.2219], ["Ga", 0.0, 0.0, 0.2219], ["Ga", 0.1667, 0.3333, 0.2219], ["Ga", 0.3333, 0.6667, 0.2219], ["Ga", 0.3333, 0.1667, 0.2219], ["Ga", 0.5, 0.5, 0.2219], ["Ga", 0.6667, 0.8333, 0.2219], ["Ga", 0.5, 0.0, 0.2219], ["Ga", 0.6667, 0.3333, 0.2219], ["Ga", 0.8333, 0.6667, 0.2219], ["Ga", 0.8333, 0.1667, 0.2219], ["N", 0.1667, 0.6667, 0.2356], ["N", 0.3333, 1.0, 0.2356], ["N", 0.1667, 0.1667, 0.2356], ["N", 0.3333, 0.5, 0.2356], ["N", 0.5, 0.8333, 0.2356], ["N", 0.5, 0.3333, 0.2356], ["N", 0.6667, 0.6667, 0.2356], ["N", 0.8333, 1.0, 0.2356], ["N", 0.6667, 0.1667, 0.2356], ["N", 0.8333, 0.5, 0.2356], ["N", 0.0, 0.8333, 0.2356], ["N", 1.0, 0.3333, 0.2356], ["H", 0.3333, 1.0, 0.2574], ["H", 0.1667, 0.1667, 0.2574], ["H", 0.3333, 0.5, 0.2574], ["H", 0.5, 0.8333, 0.2574], ["H", 0.6667, 0.6667, 0.2574], ["H", 0.6667, 0.1667, 0.2574], ["H", 0.8333, 0.5, 0.2574], ["H", 0.0, 0.8333, 0.2574], ["H", 1.0, 0.3333, 0.2574], ["O", 0.0249, 0.6608, 0.9209], ["O", 0.2848, 0.9956, 0.7315], ["O", 0.6969, 0.7953, 0.8815], ["O", 0.3501, 0.1684, 0.9619], ["O", 0.5891, 0.8273, 0.6901], ["Si", 0.4736, 0.9539, 0.8557], ["O", 0.6166, 0.5187, 0.9051], ["O", 0.1307, 0.109, 0.7347], ["O", 0.3493, 0.7903, 0.8548], ["Si", 0.1076, 0.7318, 0.6553], ["O", 0.472, 0.4663, 0.6415], ["O", 0.8875, 0.1638, 0.9613], ["O", 0.7286, 0.4914, 0.7024], ["Si", 0.6661, 0.1995, 0.7632], ["O", 0.358, 0.1809, 0.6376], ["O", 0.7891, 0.072, 0.6662], ["Si", 0.9055, 0.5407, 0.941], ["O", 0.4854, 0.5065, 0.9609], ["O", 0.3508, 0.6827, 0.8063], ["O", 0.6228, 0.4343, 0.8062], ["O", 0.0668, 0.0623, 0.8762], ["O", 0.3479, 0.208, 0.8312], ["O", 0.9764, 0.4794, 0.9622], ["Si", 0.9534, 0.0875, 0.9428], ["O", 0.359, 0.6655, 0.964], ["Si", 0.5869, 0.5462, 0.8202], ["O", 0.7769, 0.9163, 0.7418], ["Si", 0.1601, 0.8092, 0.9271], ["O", 0.0975, 0.1905, 0.9256], ["O", 0.3357, 0.3795, 0.7255], ["O", 0.2841, 0.4459, 0.7819], ["O", 0.8502, 0.8828, 0.6837], ["O", 0.9369, 0.6517, 0.7772], ["Si", 0.3728, 0.0889, 0.7599], ["O", 0.1324, 0.705, 0.8172], ["O", 0.7751, 0.1552, 0.7509], ["O", 0.001, 0.9855, 0.6382], ["O", 0.0048, 0.8301, 0.7274], ["O", 0.6689, 0.7382, 0.936], ["Si", 0.8009, 0.7943, 0.857], ["O", 0.1404, 0.2395, 0.6885], ["O", 0.1648, 0.8536, 0.9599], ["O", 0.3011, 0.802, 0.9206], ["O", 0.1836, 0.3127, 0.8317], ["O", 0.4956, 0.2281, 0.9139], ["Si", 0.4563, 0.932, 0.9182], ["O", 0.2646, 0.5103, 0.6799], ["Si", 0.0895, 0.9291, 0.8738], ["Si", 0.1364, 0.9793, 0.7211], ["Si", 0.1419, 0.3609, 0.6688], ["O", 0.8759, 0.4968, 0.8231], ["O", 0.6872, 0.3214, 0.7401], ["Si", 0.3217, 0.3212, 0.8467], ["O", 0.8111, 0.4247, 0.9168], ["O", 0.1583, 0.3295, 0.6363], ["Zr", 0.3436, 0.0056, 0.6641], ["O", 0.204, 0.3868, 0.9629], ["Si", 0.2496, 0.6763, 0.8316], ["O", 0.3993, 0.549, 0.9187], ["Si", 0.9965, 0.5866, 0.8], ["Si", 0.0782, 0.3568, 0.8479], ["Si", 0.3357, 0.5218, 0.9509], ["Si", 0.7283, 0.9083, 0.6698], ["Zr", 0.5249, 0.4031, 0.7235], ["O", 0.2778, 0.028, 0.789], ["O", 0.6803, 0.9647, 0.7905], ["Si", 0.4026, 0.6077, 0.7837], ["O", 0.9416, 0.274, 0.8281], ["Zr", 0.6106, 0.7329, 0.7296], ["O", 0.1385, 0.991, 0.6853], ["Si", 0.1271, 0.2106, 0.8921], ["Zr", 0.6528, 0.3702, 0.8925], ["Zr", 0.794, 0.0593, 0.8244], ["Zr", 0.0781, 0.3312, 0.7807], ["Si", 0.7162, 0.3723, 0.8198], ["O", 0.6762, 0.602, 0.7454], ["O", 0.487, 0.0328, 0.9472], ["O", 0.9911, 0.3456, 0.6747], ["O", 0.9387, 0.5022, 0.7228], ["O", 0.2336, 0.8029, 0.6786], ["O", 0.5722, 0.8869, 0.9178], ["O", 0.8524, 0.9295, 0.8371], ["O", 0.484, 0.0131, 0.6397], ["O", 0.432, 0.2507, 0.7543], ["O", 0.4702, 0.0092, 0.8878], ["O", 0.6713, 0.8165, 0.6404], ["Si", 0.1752, 0.265, 0.7223], ["O", 0.3799, 0.6881, 0.6345], ["O", 0.1914, 0.8734, 0.6336], ["O", 0.9352, 0.7931, 0.8707], ["O", 0.6655, 0.3178, 0.8519], ["O", 0.9776, 0.9812, 0.9621], ["O", 0.4592, 0.4709, 0.843], ["O", 0.8445, 0.9986, 0.9173], ["O", 0.6359, 0.3626, 0.6384], ["O", 0.2894, 0.2976, 0.8809], ["O", 0.4363, 0.0318, 0.831], ["O", 0.9705, 0.7471, 0.6635], ["Zr", 0.875, 0.6364, 0.7375], ["O", 0.1774, 0.9488, 0.8446], ["Si", 0.699, 0.8596, 0.9125], ["O", 0.5089, 0.0687, 0.7621], ["Si", 0.9879, 0.9029, 0.6668], ["O", 0.4661, 0.2742, 0.685], ["O", 0.0361, 0.4811, 0.784], ["O", 0.8249, 0.6065, 0.9595], ["O", 0.7059, 0.2564, 0.7962], ["O", 0.9378, 0.1132, 0.7844], ["Si", 0.4883, 0.1864, 0.9469], ["Si", 0.8359, 0.2362, 0.6647], ["Si", 0.7879, 0.3883, 0.7107], ["O", 0.1596, 0.5249, 0.8474], ["O", 0.7438, 0.2629, 0.6882], ["O", 0.7193, 0.6532, 0.8388], ["O", 0.5473, 0.6228, 0.7962], ["O", 0.448, 0.6875, 0.7533], ["O", 0.8209, 0.2661, 0.6316], ["O", 0.0527, 0.5877, 0.6387], ["Si", 0.7955, 0.0301, 0.7649], ["O", 0.0772, 0.3091, 0.7396], ["O", 0.5435, 0.5795, 0.6991], ["Zr", 0.4532, 0.6303, 0.6659], ["O", 0.6291, 0.2958, 0.9631], ["Si", 0.4891, 0.3288, 0.6521], ["Si", 0.3038, 0.0492, 0.8233], ["Si", 0.5562, 0.5777, 0.9283], ["O", 0.161, 0.9177, 0.9031], ["O", 0.6312, 0.9904, 0.85], ["O", 0.0503, 0.294, 0.8798]]}, "structure_after_r2scan": {"lattice_angstrom": [[9.567, 5.524, 0.0], [-9.567, 5.524, 0.0], [0.0, 0.0, 46.811]], "sites_fractional": [["Ga", 0.0083, 0.51, 0.6019], ["Ga", 0.1706, 0.8387, 0.595], ["Ga", 0.9996, 0.0016, 0.6004], ["Ga", 0.1644, 0.3341, 0.599], ["Ga", 0.3365, 0.6704, 0.5982], ["Ga", 0.3324, 0.1673, 0.5973], ["Ga", 0.4933, 0.4941, 0.6005], ["Ga", 0.6655, 0.8365, 0.6015], ["Ga", 0.4989, 0.0026, 0.6004], ["Ga", 0.6653, 0.3307, 0.6016], ["Ga", 0.832, 0.6659, 0.5941], ["Ga", 0.8313, 0.1772, 0.5987], ["N", 0.1708, 0.6711, 0.5844], ["N", 0.3365, 0.0047, 0.5839], ["N", 0.164, 0.1655, 0.5856], ["N", 0.3331, 0.4991, 0.5854], ["N", 0.505, 0.8401, 0.5857], ["N", 0.5, 0.3355, 0.5851], ["N", 0.6629, 0.6657, 0.5874], ["N", 0.833, 0.0055, 0.5876], ["N", 0.6604, 0.1674, 0.5848], ["N", 0.8347, 0.4994, 0.5873], ["N", 0.9973, 0.8339, 0.5848], ["N", 0.0016, 0.3421, 0.5857], ["Ga", 0.1672, 0.666, 0.5435], ["Ga", 0.3355, 0.0016, 0.5431], ["Ga", 0.1663, 0.1667, 0.5441], ["Ga", 0.3332, 0.4994, 0.5441], ["Ga", 0.501, 0.8352, 0.5443], ["Ga", 0.5004, 0.3339, 0.5441], ["Ga", 0.6641, 0.6663, 0.5441], ["Ga", 0.833, 0.001, 0.545], ["Ga", 0.6647, 0.1663, 0.544], ["Ga", 0.8336, 0.4976, 0.5443], ["Ga", 0.0003, 0.8346, 0.543], ["Ga", 0.0006, 0.335, 0.5443], ["N", 0.0, 0.5, 0.5302], ["N", 0.1667, 0.8333, 0.5302], ["N", 0.0, 0.0, 0.5302], ["N", 0.1667, 0.3333, 0.5302], ["N", 0.3333, 0.6667, 0.5302], ["N", 0.3333, 0.1667, 0.5302], ["N", 0.5, 0.5, 0.5302], ["N", 0.6667, 0.8333, 0.5302], ["N", 0.5, 0.0, 0.5302], ["N", 0.6667, 0.3333, 0.5302], ["N", 0.8333, 0.6667, 0.5302], ["N", 0.8333, 0.1667, 0.5302], ["Ga", 0.0, 0.5, 0.4884], ["Ga", 0.1667, 0.8333, 0.4884], ["Ga", 0.0, 0.0, 0.4884], ["Ga", 0.1667, 0.3333, 0.4884], ["Ga", 0.3333, 0.6667, 0.4884], ["Ga", 0.3333, 0.1667, 0.4884], ["Ga", 0.5, 0.5, 0.4884], ["Ga", 0.6667, 0.8333, 0.4884], ["Ga", 0.5, 0.0, 0.4884], ["Ga", 0.6667, 0.3333, 0.4884], ["Ga", 0.8333, 0.6667, 0.4884], ["Ga", 0.8333, 0.1667, 0.4884], ["N", 0.1667, 0.6667, 0.4747], ["N", 0.3333, 1.0, 0.4747], ["N", 0.1667, 0.1667, 0.4747], ["N", 0.3333, 0.5, 0.4747], ["N", 0.5, 0.8333, 0.4747], ["N", 0.5, 0.3333, 0.4747], ["N", 0.6667, 0.6667, 0.4747], ["N", 0.8333, 1.0, 0.4747], ["N", 0.6667, 0.1667, 0.4747], ["N", 0.8333, 0.5, 0.4747], ["N", 0.0, 0.8333, 0.4747], ["N", 1.0, 0.3333, 0.4747], ["Ga", 0.1667, 0.6667, 0.4329], ["Ga", 0.3333, 1.0, 0.4329], ["Ga", 0.1667, 0.1667, 0.4329], ["Ga", 0.3333, 0.5, 0.4329], ["Ga", 0.5, 0.8333, 0.4329], ["Ga", 0.5, 0.3333, 0.4329], ["Ga", 0.6667, 0.6667, 0.4329], ["Ga", 0.8333, 1.0, 0.4329], ["Ga", 0.6667, 0.1667, 0.4329], ["Ga", 0.8333, 0.5, 0.4329], ["Ga", 0.0, 0.8333, 0.4329], ["Ga", 1.0, 0.3333, 0.4329], ["N", 0.0, 0.5, 0.4193], ["N", 0.1667, 0.8333, 0.4193], ["N", 0.0, 0.0, 0.4193], ["N", 0.1667, 0.3333, 0.4193], ["N", 0.3333, 0.6667, 0.4193], ["N", 0.3333, 0.1667, 0.4193], ["N", 0.5, 0.5, 0.4193], ["N", 0.6667, 0.8333, 0.4193], ["N", 0.5, 0.0, 0.4193], ["N", 0.6667, 0.3333, 0.4193], ["N", 0.8333, 0.6667, 0.4193], ["N", 0.8333, 0.1667, 0.4193], ["Ga", 0.0, 0.5, 0.3774], ["Ga", 0.1667, 0.8333, 0.3774], ["Ga", 0.0, 0.0, 0.3774], ["Ga", 0.1667, 0.3333, 0.3774], ["Ga", 0.3333, 0.6667, 0.3774], ["Ga", 0.3333, 0.1667, 0.3774], ["Ga", 0.5, 0.5, 0.3774], ["Ga", 0.6667, 0.8333, 0.3774], ["Ga", 0.5, 0.0, 0.3774], ["Ga", 0.6667, 0.3333, 0.3774], ["Ga", 0.8333, 0.6667, 0.3774], ["Ga", 0.8333, 0.1667, 0.3774], ["N", 0.1667, 0.6667, 0.3638], ["N", 0.3333, 1.0, 0.3638], ["N", 0.1667, 0.1667, 0.3638], ["N", 0.3333, 0.5, 0.3638], ["N", 0.5, 0.8333, 0.3638], ["N", 0.5, 0.3333, 0.3638], ["N", 0.6667, 0.6667, 0.3638], ["N", 0.8333, 1.0, 0.3638], ["N", 0.6667, 0.1667, 0.3638], ["N", 0.8333, 0.5, 0.3638], ["N", 0.0, 0.8333, 0.3638], ["N", 1.0, 0.3333, 0.3638], ["H", 0.3333, 1.0, 0.342], ["H", 0.1667, 0.1667, 0.342], ["H", 0.3333, 0.5, 0.342], ["H", 0.5, 0.8333, 0.342], ["H", 0.6667, 0.6667, 0.342], ["H", 0.6667, 0.1667, 0.342], ["H", 0.8333, 0.5, 0.342], ["H", 0.0, 0.8333, 0.342], ["H", 1.0, 0.3333, 0.342], ["Ga", 0.9979, 0.4964, 0.9999], ["Ga", 0.1647, 0.8324, 0.9983], ["Ga", 0.9979, 0.9934, 0.9999], ["Ga", 0.1678, 0.3358, 0.0003], ["Ga", 0.3313, 0.6645, 0.0018], ["Ga", 0.3318, 0.1671, 0.9999], ["Ga", 0.5005, 0.4976, 0.0014], ["Ga", 0.6701, 0.8333, 0.0054], ["Ga", 0.5006, 0.0029, 0.0008], ["Ga", 0.6662, 0.3323, 0.0005], ["Ga", 0.836, 0.6586, 0.997], ["Ga", 0.8404, 0.1678, 0.9989], ["N", 0.166, 0.6673, 0.0134], ["N", 0.3338, 0.9984, 0.0132], ["N", 0.1642, 0.1648, 0.0129], ["N", 0.3371, 0.5006, 0.0154], ["N", 0.5022, 0.8364, 0.0129], ["N", 0.4994, 0.3331, 0.0146], ["N", 0.6705, 0.6656, 0.0124], ["N", 0.8337, 0.9993, 0.0149], ["N", 0.6702, 0.1635, 0.0129], ["N", 0.8312, 0.4952, 0.0147], ["N", 0.9968, 0.827, 0.0133], ["N", 0.0019, 0.3333, 0.0142], ["Ga", 0.1654, 0.6668, 0.055], ["Ga", 0.3326, 0.9995, 0.0552], ["Ga", 0.1664, 0.1668, 0.0549], ["Ga", 0.3334, 0.4993, 0.0561], ["Ga", 0.4994, 0.8341, 0.056], ["Ga", 0.4999, 0.3331, 0.0557], ["Ga", 0.668, 0.665, 0.0554], ["Ga", 0.8349, 0.0017, 0.0561], ["Ga", 0.6679, 0.1666, 0.0551], ["Ga", 0.8332, 0.4996, 0.0554], ["Ga", 0.9991, 0.8318, 0.0547], ["Ga", 0.0005, 0.3339, 0.0553], ["N", 0.0, 0.5, 0.0692], ["N", 0.1667, 0.8333, 0.0692], ["N", 0.0, 0.0, 0.0692], ["N", 0.1667, 0.3333, 0.0692], ["N", 0.3333, 0.6667, 0.0692], ["N", 0.3333, 0.1667, 0.0692], ["N", 0.5, 0.5, 0.0692], ["N", 0.6667, 0.8333, 0.0692], ["N", 0.5, 0.0, 0.0692], ["N", 0.6667, 0.3333, 0.0692], ["N", 0.8333, 0.6667, 0.0692], ["N", 0.8333, 0.1667, 0.0692], ["Ga", 0.0, 0.5, 0.111], ["Ga", 0.1667, 0.8333, 0.111], ["Ga", 0.0, 0.0, 0.111], ["Ga", 0.1667, 0.3333, 0.111], ["Ga", 0.3333, 0.6667, 0.111], ["Ga", 0.3333, 0.1667, 0.111], ["Ga", 0.5, 0.5, 0.111], ["Ga", 0.6667, 0.8333, 0.111], ["Ga", 0.5, 0.0, 0.111], ["Ga", 0.6667, 0.3333, 0.111], ["Ga", 0.8333, 0.6667, 0.111], ["Ga", 0.8333, 0.1667, 0.111], ["N", 0.1667, 0.6667, 0.1246], ["N", 0.3333, 1.0, 0.1246], ["N", 0.1667, 0.1667, 0.1246], ["N", 0.3333, 0.5, 0.1246], ["N", 0.5, 0.8333, 0.1246], ["N", 0.5, 0.3333, 0.1246], ["N", 0.6667, 0.6667, 0.1246], ["N", 0.8333, 1.0, 0.1246], ["N", 0.6667, 0.1667, 0.1246], ["N", 0.8333, 0.5, 0.1246], ["N", 0.0, 0.8333, 0.1246], ["N", 1.0, 0.3333, 0.1246], ["Ga", 0.1667, 0.6667, 0.1664], ["Ga", 0.3333, 1.0, 0.1664], ["Ga", 0.1667, 0.1667, 0.1664], ["Ga", 0.3333, 0.5, 0.1664], ["Ga", 0.5, 0.8333, 0.1664], ["Ga", 0.5, 0.3333, 0.1664], ["Ga", 0.6667, 0.6667, 0.1664], ["Ga", 0.8333, 1.0, 0.1664], ["Ga", 0.6667, 0.1667, 0.1664], ["Ga", 0.8333, 0.5, 0.1664], ["Ga", 0.0, 0.8333, 0.1664], ["Ga", 1.0, 0.3333, 0.1664], ["N", 0.0, 0.5, 0.1801], ["N", 0.1667, 0.8333, 0.1801], ["N", 0.0, 0.0, 0.1801], ["N", 0.1667, 0.3333, 0.1801], ["N", 0.3333, 0.6667, 0.1801], ["N", 0.3333, 0.1667, 0.1801], ["N", 0.5, 0.5, 0.1801], ["N", 0.6667, 0.8333, 0.1801], ["N", 0.5, 0.0, 0.1801], ["N", 0.6667, 0.3333, 0.1801], ["N", 0.8333, 0.6667, 0.1801], ["N", 0.8333, 0.1667, 0.1801], ["Ga", 0.0, 0.5, 0.2219], ["Ga", 0.1667, 0.8333, 0.2219], ["Ga", 0.0, 0.0, 0.2219], ["Ga", 0.1667, 0.3333, 0.2219], ["Ga", 0.3333, 0.6667, 0.2219], ["Ga", 0.3333, 0.1667, 0.2219], ["Ga", 0.5, 0.5, 0.2219], ["Ga", 0.6667, 0.8333, 0.2219], ["Ga", 0.5, 0.0, 0.2219], ["Ga", 0.6667, 0.3333, 0.2219], ["Ga", 0.8333, 0.6667, 0.2219], ["Ga", 0.8333, 0.1667, 0.2219], ["N", 0.1667, 0.6667, 0.2356], ["N", 0.3333, 1.0, 0.2356], ["N", 0.1667, 0.1667, 0.2356], ["N", 0.3333, 0.5, 0.2356], ["N", 0.5, 0.8333, 0.2356], ["N", 0.5, 0.3333, 0.2356], ["N", 0.6667, 0.6667, 0.2356], ["N", 0.8333, 1.0, 0.2356], ["N", 0.6667, 0.1667, 0.2356], ["N", 0.8333, 0.5, 0.2356], ["N", 0.0, 0.8333, 0.2356], ["N", 1.0, 0.3333, 0.2356], ["H", 0.3333, 1.0, 0.2574], ["H", 0.1667, 0.1667, 0.2574], ["H", 0.3333, 0.5, 0.2574], ["H", 0.5, 0.8333, 0.2574], ["H", 0.6667, 0.6667, 0.2574], ["H", 0.6667, 0.1667, 0.2574], ["H", 0.8333, 0.5, 0.2574], ["H", 0.0, 0.8333, 0.2574], ["H", 1.0, 0.3333, 0.2574], ["O", 0.0097, 0.6644, 0.9208], ["O", 0.2657, 0.98, 0.7334], ["O", 0.6775, 0.7865, 0.8819], ["O", 0.348, 0.1703, 0.9617], ["O", 0.5808, 0.811, 0.6909], ["Si", 0.4587, 0.9458, 0.8567], ["O", 0.6117, 0.5123, 0.9056], ["O", 0.1033, 0.086, 0.7349], ["O", 0.3372, 0.7815, 0.8555], ["Si", 0.1058, 0.7268, 0.6552], ["O", 0.4651, 0.4566, 0.6421], ["O", 0.8743, 0.16, 0.9615], ["O", 0.71, 0.471, 0.7028], ["Si", 0.646, 0.1797, 0.7639], ["O", 0.3508, 0.1733, 0.637], ["O", 0.783, 0.0585, 0.6686], ["Si", 0.8979, 0.5392, 0.9411], ["O", 0.4797, 0.5015, 0.961], ["O", 0.3349, 0.6634, 0.8079], ["O", 0.6091, 0.4224, 0.8073], ["O", 0.0477, 0.0567, 0.8763], ["O", 0.3218, 0.1953, 0.8316], ["O", 0.9791, 0.4875, 0.9619], ["Si", 0.9355, 0.079, 0.9431], ["O", 0.3549, 0.6614, 0.9638], ["Si", 0.5755, 0.5341, 0.8222], ["O", 0.766, 0.9011, 0.7436], ["Si", 0.146, 0.8105, 0.9279], ["O", 0.0823, 0.1781, 0.9265], ["O", 0.3155, 0.3506, 0.7239], ["O", 0.2853, 0.4316, 0.7828], ["O", 0.8402, 0.8653, 0.684], ["O", 0.9295, 0.6342, 0.7765], ["Si", 0.3528, 0.0725, 0.7619], ["O", 0.1219, 0.6968, 0.8175], ["O", 0.7533, 0.1348, 0.7509], ["O", 0.9904, 0.9722, 0.6384], ["O", 0.9887, 0.809, 0.7264], ["O", 0.6617, 0.7326, 0.9364], ["Si", 0.7834, 0.7801, 0.8586], ["O", 0.1102, 0.2188, 0.6891], ["O", 0.1506, 0.8542, 0.9607], ["O", 0.2844, 0.7979, 0.922], ["O", 0.1659, 0.3086, 0.8328], ["O", 0.4947, 0.2234, 0.914], ["Si", 0.4417, 0.9231, 0.9193], ["O", 0.2509, 0.4924, 0.6804], ["Si", 0.072, 0.9239, 0.8752], ["Si", 0.119, 0.961, 0.7216], ["Si", 0.1245, 0.3454, 0.6692], ["O", 0.8644, 0.4851, 0.823], ["O", 0.6601, 0.2957, 0.7398], ["Si", 0.303, 0.3118, 0.8475], ["O", 0.8073, 0.4196, 0.9172], ["O", 0.144, 0.3132, 0.6368], ["Zr", 0.34, 0.0035, 0.6647], ["O", 0.1982, 0.3823, 0.9626], ["Si", 0.2358, 0.6657, 0.8327], ["O", 0.394, 0.5433, 0.9186], ["Si", 0.9886, 0.5737, 0.8004], ["Si", 0.0586, 0.3495, 0.8498], ["Si", 0.3309, 0.5174, 0.9508], ["Si", 0.7198, 0.894, 0.6706], ["Zr", 0.507, 0.3833, 0.7246], ["O", 0.2562, 0.0119, 0.7906], ["O", 0.6661, 0.9522, 0.7915], ["Si", 0.3963, 0.596, 0.7857], ["O", 0.9208, 0.2603, 0.8309], ["Zr", 0.6006, 0.7177, 0.7312], ["O", 0.1282, 0.9791, 0.6859], ["Si", 0.1112, 0.2031, 0.8932], ["Zr", 0.6501, 0.3656, 0.8924], ["Zr", 0.7795, 0.0451, 0.8255], ["Zr", 0.0776, 0.3196, 0.783], ["Si", 0.7045, 0.3605, 0.82], ["O", 0.6609, 0.5822, 0.7465], ["O", 0.4775, 0.0263, 0.9483], ["O", 0.9766, 0.338, 0.6743], ["O", 0.9166, 0.4758, 0.7241], ["O", 0.2314, 0.7992, 0.6786], ["O", 0.5524, 0.8715, 0.9192], ["O", 0.8327, 0.9088, 0.8369], ["O", 0.4778, 0.0076, 0.6398], ["O", 0.4123, 0.2344, 0.7562], ["O", 0.4573, 0.0, 0.889], ["O", 0.6653, 0.8099, 0.6405], ["Si", 0.1522, 0.2429, 0.7226], ["O", 0.3727, 0.6739, 0.6352], ["O", 0.1861, 0.8692, 0.6338], ["O", 0.9182, 0.7868, 0.8738], ["O", 0.6551, 0.3046, 0.8521], ["O", 0.9538, 0.9693, 0.9626], ["O", 0.443, 0.4586, 0.8437], ["O", 0.8258, 0.994, 0.9175], ["O", 0.6291, 0.3534, 0.6385], ["O", 0.2727, 0.2889, 0.8817], ["O", 0.4181, 0.0251, 0.8329], ["O", 0.9649, 0.7359, 0.6631], ["Zr", 0.8598, 0.6163, 0.7377], ["O", 0.1562, 0.9359, 0.846], ["Si", 0.6831, 0.8513, 0.913], ["O", 0.4879, 0.0503, 0.7642], ["Si", 0.9794, 0.8903, 0.6671], ["O", 0.4537, 0.2533, 0.6845], ["O", 0.0356, 0.4691, 0.7865], ["O", 0.8114, 0.5967, 0.96], ["O", 0.6924, 0.2455, 0.796], ["O", 0.9231, 0.1042, 0.7857], ["Si", 0.485, 0.1835, 0.9471], ["Si", 0.8219, 0.2197, 0.6655], ["Si", 0.7662, 0.3655, 0.7113], ["O", 0.141, 0.5174, 0.8494], ["O", 0.7255, 0.242, 0.6886], ["O", 0.7059, 0.6324, 0.8423], ["O", 0.5439, 0.6207, 0.7989], ["O", 0.4396, 0.6743, 0.755], ["O", 0.8038, 0.2433, 0.6324], ["O", 0.0544, 0.5834, 0.6384], ["Si", 0.7817, 0.0171, 0.766], ["O", 0.067, 0.2962, 0.7417], ["O", 0.5258, 0.5608, 0.7009], ["Zr", 0.4401, 0.6138, 0.6672], ["O", 0.6265, 0.2895, 0.9634], ["Si", 0.482, 0.3181, 0.6522], ["Si", 0.2827, 0.0368, 0.8248], ["Si", 0.5505, 0.5716, 0.9284], ["O", 0.15, 0.9218, 0.9043], ["O", 0.6162, 0.9827, 0.8506], ["O", 0.0364, 0.2896, 0.8819]]}, "definitions": "The barrier for holes is the channel's valence edge less the insulator's, and that for electrons is the insulator's conduction edge less the channel's. By our own rule, the glass's valence edge passes over one filled level for every 20 anions, which in oxides usually puts it 0.2 to 0.7 eV under the highest, and with nitrogen can put it further. Its conduction edge passes over up to as many empty levels that are spread over fewer than ten atoms.", "run_times": ["r²SCAN and HSE06 on the channel's crystal (4 atoms): 11 s on 16 vCPUs (Intel Xeon).", "melt, quench and vibrations of the glass with PET-MAD, 6 runs (105 atoms): 2,096 to 2,919 s each on 4 vCPUs (AMD EPYC).", "r²SCAN relaxation of the glass in the DFT code, 6 runs (105 atoms): 147 to 298 s each on 16 vCPUs (AMD EPYC, Intel Xeon).", "levels of the glass in the DFT code, once with HSE06 and twice with dielectric-dependent PBE0, 6 runs (105 atoms): 172 to 448 s each on 16 vCPUs (AMD EPYC, Intel Xeon).", "melt and quench of the insulator on the channel with PET-MAD, 10 runs (297 atoms): 1,049 to 2,333 s each on 16 vCPUs (AMD EPYC, Intel Xeon).", "r²SCAN relaxation of the stack in the DFT code, 10 runs (387 atoms): 386 to 606 s each on 16 vCPUs (AMD EPYC, Intel Xeon)."]}